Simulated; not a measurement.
{"material": "V₃Ge on InAs(001)", "family": "metallic compounds on III–V and II–VI semiconductors", "design": {"semiconductor": "InAs", "face": "(001)", "contact": "V3Ge"}, "name": "V₃Ge on InAs(001)", "semiconductor": "InAs", "semiconductor_face": "(001)", "contact": "V3Ge", "contact_structure": "relaxed from COD 1538974", "contact_space_group": "Pm-3n", "spin": "none, so any magnetic order is left out", "terminating_element": null, "segregated_element": null, "method": "Periodic cells of alternating semiconductor and contact, each with two interfaces and its own orientation of the contact, which takes the strain. The learned potential PET-MAD chose each cell's endings and arrangement. Our DFT code then relaxed all but the semiconductor's middle in r²SCAN (PAW, 480 eV). A barrier joins r²SCAN's Fermi level to the bulk's HSE06 band edges through the electrostatic potential in that middle, with spin–orbit coupling in the valence edge. It and the interface energy are means of the cell's two interfaces. The interface energy is against the bulk semiconductor and the strained contact, whose strain energy is the learned potential's, at the chemical potentials given, which are in the middle of any range that is left free, and against the pure element for any added atoms. That with no reservoir has each cell at the potentials that favour it least, of those that the two crystals allow. A relaxation has settled once its forces are under 0.12 eV/Å and the next step promises under 0.03 eV, or once they are under 0.35 eV/Å and two steps have gained under 0.03 eV.", "check_against_measurements": {"summary": "This method failed its comparison with measurements on such contacts. Against 47 published barriers of cleanly laid contacts on III–V crystals, nearly all pure metals and two on an antimony-covered face, it was 0.30 eV off (root mean square), and 0.19 eV too low on average. The difference between two contacts on one crystal was 0.22 eV off, which is worse than the 0.17 eV of predicting none, though the difference between two semiconductors under one metal did beat that. These compounds, the ordered alloys and interface energies are unchecked. So these values are this method's, and aren't known to be a real contact's.", "properties": {}}, "notes": ["with one cell, the barrier is that of the arrangement found, and another search could give a different one", "arsenic's chemical potential is against its layers as r²SCAN relaxed them, which lie much further apart than in grey arsenic", "every interface is clean and at 0 K; the search lets the outer 3 to 4 Å of each crystal mix, which for a reactive metal can take up most or all of the contact, as that may be only 11 Å thick", "the search is short and can miss the lowest arrangement, and the barriers have no image lowering or band bending", "the k-mesh is shifted to leave out the zone's centre, so states at a band's very edge aren't sampled; a negative barrier means that the Fermi level lies in the band, and its size is rough", "VASP supplied the band edges' small steps from the k-mesh to the true extrema, and the spin–orbit shift"], "caution": "Some of these results are doubtful; see the notes after them.", "electron_barrier_eV": -0.26, "hole_barrier_eV": 0.51, "hse06_band_gap_eV": 0.25, "interface_energy_J_per_m2": 0.99, "interface_energy_with_no_reservoir_J_per_m2": 1.4, "values_are": "means over the cells", "cells_without_a_result": 0, "barrier_standard_error_eV": 0.14, "barrier_standard_error_is": "from the 0.14 eV by which such a contact's cells usually scatter", "chemical_potentials_against_the_elements_eV": {"In": -0.39, "As": -0.39, "V": -0.26, "Ge": -0.77}, "cells": [{"contact_face": "(100)", "contact_strains_percent": [2.0, 2.0], "area_angstrom2": 93.3, "formula": "As42Ge23In35V77", "electron_barrier_eV": -0.26, "hole_barrier_eV": 0.51, "interface_energy_J_per_m2": 0.99, "rough_electron_barriers_at_the_semiconductors_upper_and_lower_faces_from_the_field_in_its_middle_eV": [-0.34, -0.18], "k_mesh": [4, 4, 1], "largest_force_eV_per_angstrom": 0.09, "relaxation_settled": true, "thickest_mixed_layer_angstrom": 1.5, "contact_atoms": 100, "contact_atoms_over_3.6_angstrom_from_the_semiconductors": 68, "structure_from_the_learned_potential": {"lattice_angstrom": [[4.319, 8.638, 0.0], [-8.638, 4.319, 0.0], [-1.5, 0.476, 38.246]], "species": ["V", "V", "V", "V", "Ge", "V", "V", "V", "V", "V", "V", "V", "As", "Ge", "Ge", "V", "V", "V", "V", "V", "As", "As", "As", "As", "As", "In", "In", "In", "In", "In", "As", "As", "As", "As", "As", "In", "In", "In", "In", "In", "As", "As", "As", "As", "As", "In", "In", "In", "In", "In", "As", "As", "As", "As", "As", "In", "In", "In", "In", "In", "As", "As", "As", "As", "As", "In", "In", "In", "In", "In", "As", "As", "As", "As", "As", "In", "In", "In", "In", "In", "As", "As", "As", "As", "As", "In", "In", "In", "In", "In", "As", "As", "V", "As", "As", "As", "As", "V", "V", "V", "V", "Ge", "Ge", "V", "V", "V", "V", "V", "V", "V", "Ge", "Ge", "V", "V", "V", "V", "V", "V", "V", "V", "V", "Ge", "Ge", "Ge", "Ge", "V", "V", "V", "V", "V", "V", "V", "V", "V", "V", "V", "V", "V", "V", "V", "V", "Ge", "Ge", "Ge", "Ge", "V", "V", "V", "V", "V", "V", "V", "V", "Ge", "Ge", "Ge", "Ge", "V", "V", "V", "V", "V", "V", "V", "V", "V", "V", "V", "V", "V", "V", "V", "V", "Ge", "Ge", "Ge", "Ge"], "cartesian_positions_angstrom": [[0.315, 8.244, -13.49], [-6.154, 6.07, -13.451], [-1.852, 3.921, -13.425], [-3.988, 10.382, -13.444], [2.39, 6.995, -12.601], [-1.875, 6.618, -12.55], [-6.189, 8.709, -12.537], [0.26, 5.457, -12.527], [-4.015, 2.292, -12.495], [-4.019, 7.726, -12.495], [-6.167, 3.328, -12.464], [-1.823, 1.179, -12.44], [0.293, 2.799, -12.342], [-4.003, 5.01, -12.398], [-1.832, 9.3, -12.371], [-8.301, 4.437, -12.362], [-6.095, 6.137, -11.203], [-4.053, 10.479, -11.184], [0.446, 8.288, -11.166], [-2.043, 4.077, -10.946], [2.97, 8.177, -10.424], [-0.74, 6.25, -10.415], [-5.243, 8.346, -10.311], [-3.052, 1.894, -10.283], [-6.753, 3.957, -10.151], [-4.013, 4.323, -8.695], [-0.62, 8.656, -8.367], [-0.678, 4.312, -8.406], [-8.603, 4.29, -8.171], [-3.542, 8.589, -8.239], [-0.017, 10.875, -6.942], [-4.298, 6.399, -6.932], [-4.32, 10.71, -6.83], [0.016, 2.229, -6.899], [-0.012, 6.454, -6.897], [2.16, 6.478, -5.344], [-2.16, 2.16, -5.344], [-2.16, 6.478, -5.344], [-2.16, 10.797, -5.344], [-6.478, 6.478, -5.344], [2.16, 8.638, -3.818], [-2.16, 4.319, -3.818], [-2.16, 8.638, -3.818], [-6.478, 4.319, -3.818], [2.16, 4.319, -3.818], [-4.319, 8.638, -2.29], [0.0, 0.0, -2.29], [0.0, 4.319, -2.29], [0.0, 8.638, -2.29], [-4.319, 4.319, -2.29], [-4.319, 10.797, -0.764], [0.0, 2.16, -0.764], [0.0, 6.478, -0.764], [-4.319, 2.16, -0.764], [-4.319, 6.478, -0.764], [-2.16, 6.478, 0.764], [-2.16, 10.797, 0.764], [-6.478, 6.478, 0.764], [2.16, 6.478, 0.764], [-2.16, 2.16, 0.764], [-2.16, 8.638, 2.29], [-6.478, 4.319, 2.29], [2.16, 4.319, 2.29], [2.16, 8.638, 2.29], [-2.16, 4.319, 2.29], [0.0, 4.319, 3.818], [0.0, 8.638, 3.818], [-4.319, 4.319, 3.818], [-4.319, 8.638, 3.818], [4.319, 8.638, 3.818], [0.0, 6.478, 5.344], [-4.319, 2.16, 5.344], [-4.319, 6.478, 5.344], [-4.319, 10.797, 5.344], [0.0, 2.16, 5.344], [-6.443, 6.448, 6.902], [2.146, 6.545, 6.904], [-2.181, 2.122, 6.81], [-2.15, 6.538, 6.822], [-2.173, 10.802, 6.857], [-2.104, 4.333, 8.266], [-2.037, 8.645, 8.377], [2.006, 8.712, 8.481], [-6.368, 4.238, 8.501], [-6.42, 8.671, 8.47], [-0.017, 0.739, 9.578], [0.01, 3.571, 9.65], [-4.19, 8.473, 9.844], [-4.009, 3.863, 9.962], [-0.113, 9.348, 10.13], [-3.439, 10.248, 11.862], [0.681, 7.358, 11.959], [-1.324, 11.471, 11.918], [-5.874, 5.309, 11.993], [-3.33, 7.08, 12.039], [-1.143, 3.883, 12.067], [3.195, 9.197, 12.186], [-3.436, 4.514, 12.801], [-1.28, 8.726, 12.796], [0.765, 2.243, 12.879], [3.01, 6.722, 12.88], [-0.006, 10.841, 14.016], [2.088, 4.388, 14.055], [-3.862, 8.707, 14.068], [-4.934, 6.558, 14.087], [-1.654, 2.226, 14.108], [1.558, 8.689, 14.133], [-2.689, 10.841, 14.169], [0.46, 6.532, 14.213], [-5.955, 4.307, 14.229], [-2.162, 6.513, 14.286], [-4.258, 12.958, 14.292], [-0.571, 4.408, 14.313], [3.124, 6.537, 15.163], [0.989, 2.267, 15.168], [-1.17, 8.72, 15.159], [-3.336, 4.395, 15.177], [-3.286, 12.466, 16.579], [0.988, 10.326, 16.417], [-5.492, 8.178, 16.427], [-1.139, 5.997, 16.562], [-3.338, 9.778, 16.45], [0.99, 7.644, 16.486], [-5.486, 5.493, 16.47], [-1.191, 3.287, 16.511], [3.133, 9.254, 16.47], [-1.165, 11.406, 16.406], [0.994, 4.932, 16.45], [-3.354, 7.105, 16.475], [3.153, 6.558, 17.635], [-1.185, 8.716, 17.63], [0.985, 2.227, 17.646], [-3.344, 4.401, 17.633], [-2.793, 10.89, 18.8], [1.522, 8.736, 18.8], [-4.958, 6.57, 18.8], [-0.634, 4.41, 18.823], [-6.047, 4.381, 18.809], [-1.732, 2.226, 18.821], [-3.888, 8.708, 18.79], [0.431, 6.538, 18.804], [4.203, 8.722, 18.834], [-0.099, 10.876, 18.787], [2.063, 4.394, 18.789], [-2.276, 6.559, 18.819], [3.14, 6.547, 19.981], [-1.18, 8.719, 19.969], [0.981, 2.24, 19.99], [-3.338, 4.388, 19.985], [-3.321, 12.485, 21.159], [0.993, 10.332, 21.146], [-5.482, 8.165, 21.123], [-1.162, 6.0, 21.132], [-3.339, 9.792, 21.144], [0.985, 7.646, 21.122], [-5.494, 5.472, 21.149], [-1.188, 3.311, 21.172], [3.131, 9.262, 21.164], [-1.19, 11.42, 21.145], [0.963, 4.938, 21.127], [-3.359, 7.104, 21.132], [3.142, 6.561, 22.301], [-1.175, 8.723, 22.303], [0.975, 2.214, 22.315], [-3.352, 4.384, 22.348], [-2.795, 10.878, 23.498], [1.52, 8.72, 23.476], [-4.949, 6.558, 23.49], [-0.658, 4.375, 23.541], [-6.037, 4.383, 23.494], [-1.719, 2.232, 23.546], [-3.88, 8.713, 23.489], [0.41, 6.498, 23.372], [4.203, 8.709, 23.495], [-0.088, 10.867, 23.475], [2.062, 4.385, 23.426], [-2.264, 6.55, 23.428]]}, "structure_relaxed_in_r2scan": {"lattice_angstrom": [[4.319, 8.638, 0.0], [-8.638, 4.319, 0.0], [-1.506, 0.478, 38.228]], "species": ["V", "V", "V", "V", "Ge", "V", "V", "V", "V", "V", "V", "V", "As", "Ge", "Ge", "V", "V", "V", "V", "V", "As", "As", "As", "As", "As", "In", "In", "In", "In", "In", "As", "As", "As", "As", "As", "In", "In", "In", "In", "In", "As", "As", "As", "As", "As", "In", "In", "In", "In", "In", "As", "As", "As", "As", "As", "In", "In", "In", "In", "In", "As", "As", "As", "As", "As", "In", "In", "In", "In", "In", "As", "As", "As", "As", "As", "In", "In", "In", "In", "In", "As", "As", "As", "As", "As", "In", "In", "In", "In", "In", "As", "As", "V", "As", "As", "As", "As", "V", "V", "V", "V", "Ge", "Ge", "V", "V", "V", "V", "V", "V", "V", "Ge", "Ge", "V", "V", "V", "V", "V", "V", "V", "V", "V", "Ge", "Ge", "Ge", "Ge", "V", "V", "V", "V", "V", "V", "V", "V", "V", "V", "V", "V", "V", "V", "V", "V", "Ge", "Ge", "Ge", "Ge", "V", "V", "V", "V", "V", "V", "V", "V", "Ge", "Ge", "Ge", "Ge", "V", "V", "V", "V", "V", "V", "V", "V", "V", "V", "V", "V", "V", "V", "V", "V", "Ge", "Ge", "Ge", "Ge"], "cartesian_positions_angstrom": [[0.318, 8.231, -13.494], [-6.144, 6.049, -13.478], [-1.871, 3.92, -13.441], [-4.003, 10.376, -13.463], [2.387, 6.984, -12.555], [-1.869, 6.603, -12.534], [-6.222, 8.701, -12.538], [0.249, 5.468, -12.52], [-4.025, 2.262, -12.503], [-3.993, 7.706, -12.504], [-6.176, 3.315, -12.478], [-1.845, 1.187, -12.448], [0.295, 2.794, -12.384], [-4.016, 4.997, -12.405], [-1.838, 9.29, -12.399], [-8.318, 4.425, -12.381], [-6.121, 6.196, -11.196], [-4.031, 10.432, -11.207], [0.382, 8.262, -11.172], [-2.067, 4.063, -10.932], [2.978, 8.24, -10.451], [-0.758, 6.239, -10.395], [-5.204, 8.342, -10.325], [-3.069, 1.894, -10.268], [-6.73, 3.956, -10.168], [-4.042, 4.365, -8.717], [-0.58, 8.7, -8.345], [-0.681, 4.325, -8.396], [-8.556, 4.294, -8.201], [-3.491, 8.62, -8.272], [-0.02, 10.908, -6.91], [-4.296, 6.437, -6.93], [-4.328, 10.722, -6.834], [0.013, 2.225, -6.892], [-0.002, 6.47, -6.881], [2.16, 6.478, -5.344], [-2.16, 2.16, -5.344], [-2.16, 6.478, -5.344], [-2.16, 10.797, -5.344], [-6.478, 6.478, -5.344], [2.16, 8.638, -3.818], [-2.16, 4.319, -3.818], [-2.16, 8.638, -3.818], [-6.478, 4.319, -3.818], [2.16, 4.319, -3.818], [-4.319, 8.638, -2.29], [0.0, 0.0, -2.29], [0.0, 4.319, -2.29], [0.0, 8.638, -2.29], [-4.319, 4.319, -2.29], [-4.319, 10.797, -0.764], [0.0, 2.16, -0.764], [0.0, 6.478, -0.764], [-4.319, 2.16, -0.764], [-4.319, 6.478, -0.764], [-2.16, 6.478, 0.764], [-2.16, 10.797, 0.764], [-6.478, 6.478, 0.764], [2.16, 6.478, 0.764], [-2.16, 2.16, 0.764], [-2.16, 8.638, 2.29], [-6.478, 4.319, 2.29], [2.16, 4.319, 2.29], [2.16, 8.638, 2.29], [-2.16, 4.319, 2.29], [0.0, 4.319, 3.818], [0.0, 8.638, 3.818], [-4.319, 4.319, 3.818], [-4.319, 8.638, 3.818], [4.319, 8.638, 3.818], [0.0, 6.478, 5.344], [-4.319, 2.16, 5.344], [-4.319, 6.478, 5.344], [-4.319, 10.797, 5.344], [0.0, 2.16, 5.344], [-6.437, 6.446, 6.924], [2.145, 6.538, 6.923], [-2.181, 2.11, 6.83], [-2.149, 6.536, 6.831], [-2.174, 10.797, 6.869], [-2.071, 4.331, 8.264], [-2.02, 8.638, 8.378], [2.025, 8.697, 8.504], [-6.343, 4.232, 8.501], [-6.406, 8.669, 8.482], [0.027, 0.742, 9.631], [0.022, 3.558, 9.688], [-4.169, 8.5, 9.879], [-3.975, 3.866, 9.957], [-0.082, 9.336, 10.149], [-3.426, 10.289, 11.884], [0.657, 7.326, 11.954], [-1.252, 11.455, 11.914], [-5.928, 5.306, 11.994], [-3.404, 7.076, 12.07], [-1.179, 3.905, 12.058], [3.151, 9.208, 12.198], [-3.469, 4.461, 12.805], [-1.247, 8.743, 12.806], [0.8, 2.29, 12.932], [2.995, 6.706, 12.897], [-0.014, 10.833, 14.054], [2.108, 4.392, 14.08], [-3.882, 8.711, 14.085], [-4.97, 6.579, 14.112], [-1.658, 2.232, 14.092], [1.555, 8.68, 14.134], [-2.686, 10.853, 14.173], [0.454, 6.519, 14.222], [-5.947, 4.296, 14.211], [-2.183, 6.514, 14.265], [-4.275, 12.973, 14.282], [-0.557, 4.415, 14.301], [3.134, 6.553, 15.188], [0.99, 2.262, 15.198], [-1.154, 8.695, 15.154], [-3.315, 4.387, 15.169], [-3.294, 12.464, 16.562], [0.995, 10.316, 16.439], [-5.483, 8.175, 16.464], [-1.159, 6.015, 16.534], [-3.334, 9.774, 16.454], [0.988, 7.638, 16.494], [-5.486, 5.483, 16.478], [-1.186, 3.301, 16.516], [3.117, 9.263, 16.46], [-1.17, 11.406, 16.416], [0.98, 4.942, 16.447], [-3.364, 7.105, 16.44], [3.147, 6.547, 17.652], [-1.183, 8.727, 17.647], [0.987, 2.226, 17.663], [-3.351, 4.392, 17.65], [-2.794, 10.915, 18.782], [1.521, 8.749, 18.792], [-4.953, 6.589, 18.792], [-0.641, 4.436, 18.827], [-6.065, 4.369, 18.807], [-1.751, 2.208, 18.802], [-3.906, 8.686, 18.777], [0.408, 6.53, 18.798], [4.197, 8.722, 18.818], [-0.106, 10.877, 18.782], [2.048, 4.398, 18.794], [-2.278, 6.562, 18.797], [3.137, 6.558, 19.969], [-1.172, 8.707, 19.961], [0.971, 2.229, 19.977], [-3.343, 4.392, 19.959], [-3.316, 12.486, 21.145], [1.003, 10.324, 21.137], [-5.468, 8.163, 21.134], [-1.161, 6.0, 21.126], [-3.341, 9.798, 21.125], [0.983, 7.645, 21.128], [-5.497, 5.479, 21.149], [-1.195, 3.315, 21.152], [3.113, 9.265, 21.159], [-1.202, 11.437, 21.128], [0.939, 4.958, 21.135], [-3.367, 7.109, 21.122], [3.143, 6.547, 22.273], [-1.189, 8.722, 22.263], [0.962, 2.224, 22.277], [-3.348, 4.383, 22.296], [-2.797, 10.885, 23.472], [1.512, 8.728, 23.498], [-4.966, 6.558, 23.489], [-0.657, 4.365, 23.51], [-6.048, 4.376, 23.476], [-1.724, 2.212, 23.486], [-3.891, 8.715, 23.45], [0.413, 6.504, 23.382], [4.202, 8.704, 23.464], [-0.099, 10.872, 23.437], [2.053, 4.382, 23.413], [-2.273, 6.551, 23.403]]}}], "notes_on_the_results": {"notes": ["in cell 1 the two interfaces together are rich in the semiconductor's anions, as the search could choose among a face's endings and add atoms; a real contact with fewer to draw on could have another barrier", "at electron barriers under 0.11 eV the Fermi level is inside r²SCAN's own conduction band, whose electrons may hold the barrier up", "the search could add or remove atoms at the chemical potentials given, as if from a reservoir, and the interface energy includes what that gained; had the two crystals been their only source, with pure elements left over, the same cells would give 1.40 J/m², or less if those elements reacted in turn"]}, "run_times": ["structure search with the learned potential PET-MAD (177 atoms): 1,373 s on 16 vCPUs (AMD EPYC).", "r²SCAN relaxation in our DFT code (177 atoms): 227 s on 16 vCPUs (Intel Xeon).", "r²SCAN single point in our DFT code (177 atoms): 488 s on 60 vCPUs (AMD EPYC)."]}